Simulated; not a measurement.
{"formula": "SrAu4In4", "space_group": "P4_2/nmc", "property": "optical response and colour of a metal", "method": {"name": "r²SCAN", "program": "dft", "known_error": "In our tests on 21 metals, its reflectance near 633 nm missed the measured one by 4 percentage points in the median, but by 19 to 28 in copper, TiN and AuAl₂, and in an earlier test by 38 in VN."}, "notes": ["The spectrum is that of independent particles, without local fields or spin–orbit coupling. The free electrons' damping isn't calculated, but taken as 0.1 eV. The transitions between bands are smeared by 0.1 eV, and their lifetimes, which would smooth peaks and dips, are left out.", "A reflectance is a flat surface's at normal incidence, and the colour is that of its mirror reflection in daylight. They and ε are means over polarisations. The film is free-standing and has that mean ε, and the sunlight is AM1.5G. The sphere is far smaller than the wavelength, and a value for a range is a mean over photon energy.", "r²SCAN puts the filled d bands of Au too high, so any transitions from them begin too low, in a true metal by some tenths of an eV.", "The lowest plasmon is taken as the first energy at which ε₁ rises through zero with an ε₂ under 2, or under 5 if that zero is sharp. The strongest peak of energy loss can lie far higher. Over 8 eV ε₁ often grazes zero, so the plasmon can be many eV wide, and another zero could have counted. Its energy hasn't been tested against measurement."], "values": {"unscreened_plasma_energy_of_free_electrons_eV": 4.88, "least_unscreened_plasma_energy_over_polarisations_eV": 4.16, "polarisation_of_plasmon_and_onset": "across c", "lowest_plasmon_eV": 10.15, "interband_onset_eV": null, "reflectance_percent": {"450 nm": 67, "550 nm": 68, "633 nm": 69, "650 nm": 70}, "permittivity_at_633_nm": {"ε1": -13, "ε2": 18}, "interband_ε2": {"0.5 eV": 117, "0.75 eV": 74, "1 eV": 39, "1.25 eV": 27, "1.5 eV": 23, "2 eV": 18, "3 eV": 8.9, "5 eV": 3.7}, "plasmonic_quality_−ε1/ε2_at_633_nm": 0.73, "colour_CIELAB": {"L*": 86, "a*": 1, "b*": 1, "C*": 1}, "sunlight_absorbed_by_an_opaque_piece_percent": 27, "daylight_through_a_10_nm_film_percent": 24, "width_of_hyperbolic_range_eV": 0.0, "absorption_of_a_small_sphere_in_water_um2_per_um3": {"400 to 700 nm": 16, "700 to 1350 nm": 3.6}, "mean_interband_ε2_from_800_to_2500_nm": 51}, "structure": {"origin_choice": 2, "cell": {"a": 6.906, "c": 9.133}, "sites": [["Sr", "2a", 0.75, 0.25, 0.75], ["Au", "8g", 0.25, 0.0462, 0.5721], ["In", "8g", 0.25, 0.0097, 0.874]], "relaxed_in": "r²SCAN", "starting_structure": "a calculated one from the Alexandria database"}, "ground_state": {"method": "r²SCAN", "program": "dft", "energy_above_hull_meV_per_atom": 59, "magnetic_order": "none"}, "notes_on_the_results": {"notes": ["The free electrons' plasma energy is 4.88 eV (5.2 across c and 4.2 along c). The plasmon is given for light polarised across c, where the crystal conducts best. With the transitions between bands, the lowest plasmon lies at 10.15 eV, where that polarisation's ε₁ rises through zero and ε₂, with the free electrons' part, is 1.3.", "For light polarised across c, the ε₂ of the transitions between bands is already over 1 at 0.3 eV, the lowest energy that is looked at, so no onset is given. A clear window, in which it stays under 1 just above the plasmon, is looked for only where the plasmon lies under 5 eV.", "At 633 nm, depending on the polarisation, it reflects 71% across c and 66% along c, a contrast of 5 points.", "The absorption of a small sphere of it in water has no strong, clear peak between 0.5 and 5 eV, but rises to 133 μm² per μm³ by 5 eV. The sphere's plasmon needs ε₁ near −3.5 and a small ε₂."]}, "run_times": {"this_property": ["r²SCAN single point with independent-particle optics (18 atoms, 150 k-points, 75-point k-mesh for the optics, 273 bands, k·p interpolation between the k-points): 4.5 min on 4 vCPUs (Intel Xeon)."]}}